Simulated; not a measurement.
{"formula": "LaCu4Si2", "space_group": "Cmmm", "property": "Bader charges", "method": {"name": "r²SCAN, with Bader's analysis of the density", "program": "our DFT code", "known_error": "In our tests on over 100 crystals, our DFT code's and VASP's mean charges of an element differed by 0.01 e in the median, and by about 0.3 e at most, in perchlorates, where our DFT code's match a calculation with all the electrons."}, "notes": ["A Bader charge is not an oxidation state: in a salt it's usually smaller, and in an alloy it also counts how the atoms share the space.", "Our own script averages the atoms' charges, and gives any maximum of the density on a bond between two like atoms of a non-metal or metalloid to those atoms.", "Electrons between the atoms, as in an electride, count as an atom's unless the density has a maximum there."], "structure": {"cell": {"a": 4.138, "b": 12.614, "c": 4.156}, "sites": [["La", "2a", 0, 0, 0], ["Cu", "4i", 0, 0.3091, 0], ["Cu", "4j", 0, 0.1927, 0.5], ["Si", "4j", 0, 0.4003, 0.5]], "relaxed_in": "r²SCAN", "starting_structure": "a calculated one from the Alexandria database"}, "values": {"mean_charges_e": {"La": 1.5, "Cu": -0.18, "Si": -0.38}, "mean_basin_volumes_Å3": {"La": 20.5, "Cu": 13.5, "Si": 17.0}}, "ground_state": {"method": "r²SCAN", "program": "our DFT code", "energy_above_hull_meV_per_atom": 44, "magnetic_order": "none"}, "run_times": {"this_property": ["Our DFT code, r²SCAN single point with Bader charges (7 atoms, 768 k-points): 37 s on 4 vCPUs (Intel Xeon)."]}}